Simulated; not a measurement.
{"molecule": "SbO2", "what": "The cross section and rate for the ionisation of antimony dioxide by electrons, with its polarisability, in the gas", "formula": "O2Sb", "about": "Each species is calculated as one molecule in vacuum, in its lowest form found. Molecules are chosen to fill series, and some have never been made.", "series": ["The ions of MO2, in the gas"], "method": {"structure": "The lowest form found of the neutral, a doublet, from starts that the learned potential OrbMol-v2 proposed. It was relaxed in ωB97X-D3(BJ), in PySCF.", "cross_section": "The binary-encounter-Bethe (BEB) model of Kim and Rudd (Phys. Rev. A 50, 3954), a formula with no fitted constant, on the binding and kinetic energies of Hartree–Fock orbitals from PySCF 2.15.1. Those are in def2-TZVP. The level with the largest share (40%) of the orbital that ωB97X-D3(BJ)'s ion lacks is moved to ωB97M-V's vertical ionisation energy, as is any that lies above that, and the others keep Hartree–Fock's energies, which are often too deep. The rates depend strongly on those levels, so they're rougher than the peak. It's the total over all the ions that a collision gives, but leaves out excitation followed by autoionisation. Orbitals of like energies are listed together. Atoms beyond Ne have that basis uncontracted, and SBKJC core potentials, after Huo and Kim (Chem. Phys. Lett. 319, 576). Ionisation from those cores is left out.", "on_G₀W₀'s_levels": "The same sum, on ωB97X-D3(BJ)'s orbitals in that basis, with their binding energies from PySCF's G₀W₀ (density-fitted, by analytic continuation), and with no level moved. Each estimates a band of the photoelectron spectrum, without spin–orbit coupling, though beyond about 20 eV a real band often breaks up into satellites. Levels that DFT puts deeper than 40 eV only keep DFT's energies, and are marked so. A level's make-up is Löwdin's, in the free atoms' orbitals. Each spin has levels of its own, which only roughly stand for the ion's multiplets.", "dipole_and_polarisability": "ωB97M-V without its VV10 term, in PySCF, with all electrons in x2c-TZVPPall and diffuse functions. The polarisability is the electronic part alone, from the dipole in small static fields."}, "checks_against_measurements": ["On 13 measured peak cross sections of main-group molecules (etchants, CO2 and halides of Si, Ga, Ge and Sn), BEB on Hartree–Fock's levels is off by a mean of 1.54 Å² (20.6%), and it misses the limits that were set beforehand (20% in values, 50% in their differences, and 85% of those with the right sign). Its mean signed error is -9.8%, and its largest is 3.71 Å². Its differences between related molecules are 38% off, and 10 of the 11 that are clearly not zero have the right sign. On those 13, BEB on G₀W₀'s levels is off by 22.7%, and misses the limits too. On 7 more (alcohols, oxides of nitrogen and C2H2), which are too few to judge, the two are off by 12.5% and 20.6%, or 16.1% and 19.5% with a rough value for SiMe4.", "The rates, and the cross sections away from the peak, aren't checked.", "On 240 measured photoelectron bands up to 20 eV, of 50 small closed-shell molecules with no metal (matched in order), G₀W₀ is off by a mean of 0.24 eV (1.6%) and at most 1.0 eV, which passes the limit of 3% that was set beforehand. On 58 measured first bands of closed shells, many with heavy atoms, G₀W₀ is off by a mean of 0.15 eV (1.3%) and at most 0.5 eV, which passes the limit of 3% that was set beforehand. Radicals' aren't checked.", "On 16 measured polarisabilities (of hydrides, halides, three metallocenes and OsO4), ωB97M-V is off by a mean of 0.31 Å³ (3.6%), which passes the limit of 6% that was set beforehand, as do its trends. It had no case like this one, so this counts as unchecked."], "vertical_ionisation_energy_eV": {"ωB97M-V": 10.31, "PBE0-D3(BJ)": 10.23, "r²SCAN-D4": 10.26, "B2GP-PLYP-D3(BJ)": 10.56, "CCSD(T)": 10.48}, "Hartree–Fock_orbitals_[binding_eV,kinetic_eV,electrons]": [[9.8, 20.4, 1, "moved to the ionisation energy"], [11.6, 32.9, 1], [12.1, 38.9, 1], [13.4, 55.6, 1], [14.0, 56.9, 1], [14.9, 55.9, 1], [15.7, 57.2, 3, "moved to the ionisation energy"], [17.1, 62.6, 1], [17.9, 64.6, 1], [19.0, 41.2, 1], [19.8, 37.7, 1], [32.0, 73.1, 1], [33.5, 71.2, 1], [36.9, 78.0, 2], [560.6, 794.6, 4]], "BEB_cross_section_Å²": {"12 eV": 0.366, "15 eV": 1.28, "20 eV": 2.79, "30 eV": 4.91, "50 eV": 6.63, "70 eV": 7.05, "100 eV": 6.93, "200 eV": 5.62, "500 eV": 3.37, "1000 eV": 2.06}, "its_peak": {"eV": 77, "Å²": 7.07}, "BEB_rate_coefficient_for_Maxwellian_electrons_m³_per_s": {"kT = 2 eV": {"value": 2e-16, "with_the_methods'_highest_and_lowest_ionisation_energies": [1.8e-16, 2.1e-16]}, "kT = 3 eV": {"value": 1.6e-15, "with_the_methods'_highest_and_lowest_ionisation_energies": [1.5e-15, 1.7e-15]}, "kT = 5 eV": {"value": 1e-14, "with_the_methods'_highest_and_lowest_ionisation_energies": [9.7e-15, 1e-14]}, "kT = 10 eV": {"value": 5.1e-14, "with_the_methods'_highest_and_lowest_ionisation_energies": [4.9e-14, 5.1e-14]}}, "on_G₀W₀'s_levels": {"G₀W₀_levels_[binding_eV,kinetic_eV,electrons,make-up]": [[10.6, 54.8, 2, "80% O 2p"], [11.2, 54.3, 2, "88% O 2p"], [11.7, 50.7, 1, "73% O 2p"], [11.8, 45.6, 1, "68% O 2p, 22% Sb 5p"], [12.7, 47.6, 1, "78% O 2p, 21% Sb 5p"], [13.3, 52.3, 2, "80% O 2p"], [13.7, 52.1, 1, "75% O 2p"], [14.9, 63.3, 1, "94% O 2p"], [17.4, 34.2, 2, "50% Sb 5s, 32% O 2p"], [28.0, 76.1, 2, "84% O 2s"], [28.8, 67.8, 1, "76% O 2s"], [30.7, 76.4, 1, "85% O 2s"], [523.6, 794.0, 4, "100% O 1s", "DFT's"]], "BEB_cross_section_Å²": {"12 eV": 0.194, "15 eV": 1.07, "20 eV": 2.68, "30 eV": 4.89, "50 eV": 6.81, "70 eV": 7.31, "100 eV": 7.23, "200 eV": 5.91, "500 eV": 3.55, "1000 eV": 2.17}, "its_peak": {"eV": 80, "Å²": 7.35}}, "in_ωB97M-V": {"dipole_moment_D": 4.01, "mean_polarisability_Å³": 6.58}, "atoms_in_ωB97X-D3(BJ)_Å": "Sb 0.000 0.000 0.000; O -1.563 -0.764 0.414; O 0.867 -1.316 -1.158", "run_times": ["ωB97X-D3(BJ) relaxations of a neutral species, with its vibrations, and its single points in four functionals and with spin–orbit coupling, and its ions at that structure, its Hartree–Fock orbitals and its dipole in small fields, in PySCF (3 atoms): 304 s on 4 vCPUs (AMD EPYC).", "ωB97X-D3(BJ) single points of a neutral and its cation, with the neutral's Hartree–Fock orbitals and G0W0 levels, in PySCF (3 atoms): 22 s on 4 vCPUs (AMD EPYC)."]}